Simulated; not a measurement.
{"formula": "Ag2ZrTeO6", "space_group": "R-3", "property": "relaxed structure and formation energy", "method": {"name": "r²SCAN", "program": "dft", "known_error": "On oxides and halides in our tests, it missed measured formation enthalpies by 0.07 eV per atom and volumes by 1% on average. Its competing phases and elements may have used any of our builds. Put on one zero, their energies agreed within 0.13 meV per atom in nine of ten, but about one magnetic run in fifty ended in another state."}, "notes": ["A learned potential took the relaxation's first steps, and DFT finished it. No distortion of lower symmetry was looked for, except any that an order of spins or orbitals brings, so the crystal may be unstable against one.", "The values with spin–orbit coupling rest on a further run, with no atom moved. All the others leave it out.", "The hull is built from a list of measured and predicted phases of these elements, in the same method. Most of those were relaxed by a learned potential and then loosely by DFT, which in a few left the potential's cell as it was.", "In our tests the cohesive energies of 22 transition metals missed by 0.4 eV per atom on average, and a compound carries its elements' errors in proportion.", "Through its 9 O, Ag shares faces with 1 Zr and 1 Te, edges with 6 Ag, 3 Zr and 3 Te, and corners with 6 Ag. Through its 6 O, Zr shares faces with 2 Ag, edges with 6 Ag, and corners with 6 Te. Through its 6 O, Te shares faces with 2 Ag, edges with 6 Ag, and corners with 6 Zr.", "Our list of phases has no other structure of this formula, so none was compared.", "r²SCAN puts Cu's and Ag's filled d levels too high, so such a compound's gap is typically 0.8 to 1.5 eV too narrow, and can close."], "structure": {"cell": {"a": 5.553, "c": 13.817}, "sites": [["Ag", "6c", 0, 0, 0.2497], ["Zr", "3a", 0, 0, 0], ["Te", "3b", 0, 0, 0.5], ["O", "18f", 0.0159, 0.438, 0.2467]], "relaxed_in": "r²SCAN", "before_relaxation": {"source": "a calculated one, made by putting other elements into a structure from the Materials Project or the Crystallography Open Database and relaxing it with the learned potential PET-OMat", "space_group": "R-3", "cell": {"a": 5.598, "c": 14.011}, "sites": [["Ag", "6c", 0, 0, 0.2498], ["Zr", "3a", 0, 0, 0], ["Te", "3b", 0, 0, 0.5], ["O", "18f", 0.0146, 0.4325, 0.2469]]}}, "values": {"formation_energy_eV_per_atom": -1.596, "energy_above_hull_meV_per_atom": 2, "cohesive_energy_eV_per_atom": 4.67, "band_gap_eV": 2.28, "gap_is_direct": false, "least_direct_gap_eV": 2.42, "density_g_per_cm3": 7.16, "volume_Å3_per_atom": 12.3, "magnetic_order": "none", "formation_energy_with_spin_orbit_eV_per_atom": -1.587, "band_gap_with_spin_orbit_eV": 2.24, "least_direct_gap_with_spin_orbit_eV": 2.34, "dimensions_of_bonding": 3, "is_polar": false, "nearest_neighbours_Å": {"Te–O": 1.92, "Zr–O": 2.1, "Ag–O": 2.39}, "neighbours": {"Ag": "9 O (3 at 2.39, 3 at 2.83 and 3 at 2.84 Å) [3 more O at 3.17 Å]", "Zr": "6 O at 2.10 Å [ZrO₆ octahedron]", "Te": "6 O at 1.92 Å [TeO₆ octahedron]", "O": "1 Te at 1.92 Å, 1 Zr at 2.10 Å (Te–O–Zr 158°) and 3 Ag (1 at 2.39, 1 at 2.83 and 1 at 2.84 Å)"}, "shortest_distances_of_other_pairs_Å": {"Ag–Zr": 3.41, "Ag–Ag": 3.94}, "lowest_mixture_of_other_formulas": [{"formula": "Ag2TeO4", "space_group": "C2/c", "share_of_atoms": 0.7, "formation_energy_eV_per_atom": -0.679, "structure_is_from": "the Materials Project"}, {"formula": "ZrO2", "space_group": "P2_1/c", "share_of_atoms": 0.3, "formation_energy_eV_per_atom": -3.742, "structure_is_from": "the Materials Project"}], "energy_above_that_mixture_meV_per_atom": 2}, "notes_on_the_results": {"notes": ["The formation energy is relative to fcc Ag, ω-Zr (lower in r²SCAN than its usual form), trigonal Te and O₂ molecules.", "No moments survive from a start with parallel spins.", "The band gap is indirect, from the zone-boundary point k = (0.5, 0, 0.5) to Γ. The least direct gap lies at Γ. Here k is in the reciprocal axes of the conventional cell."]}, "run_times": {"relaxation_and_ground_state": ["The learned potential PET-MAD, first guess at the structure, which DFT may not use (10 atoms): 9 s on 4 vCPUs (Intel Xeon).", "r²SCAN single point, 3 runs (10 atoms): from 6 s (4×4×4 k-mesh) to 11 s (7×7×7 k-mesh) on 4 vCPUs (AMD EPYC), summing to 26 s.", "r²SCAN relaxation (10 atoms, 4×4×4 k-mesh, 5 steps): 11 s on 4 vCPUs (AMD EPYC).", "r²SCAN single point with band energies, 3 runs (10 atoms, 4×4×4 k-mesh): from 6 s (bands at 19 k-points) to 12 s (bands at 89 k-points) on 4 vCPUs (AMD EPYC), summing to 26 s.", "r²SCAN+SOC single point with band energies (10 atoms, 4×4×4 k-mesh, bands at 10 k-points): 13 s on 4 vCPUs (AMD EPYC).", "Together these used 5.7 vCPU-minutes."]}}